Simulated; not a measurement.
{"formula": "YNbC2", "space_group": "Pnma", "property": "electric field gradients and quadrupole couplings", "method": {"name": "r²SCAN", "program": "dft", "known_error": "In our tests on 74 crystals, 83 quadrupole couplings of various elements lay typically 10% from the measured ones, and within 25% four times in five, though small ones can be far off."}, "notes": ["The gradients are for atoms at rest. Vzz is the tensor's principal value of largest size. A coupling is the size of eQVzz/h, for the isotope's tabulated quadrupole moment Q (Stone, IAEA, INDC(NDS)-0833, 2021). A site's number counts its element's sites in the structure's order."], "caution": "Some of these results are doubtful; see the notes after them.", "values": {"sites": {"Y": {"Vzz_1e21_V_per_m2": 2.27, "asymmetry": 0.76}, "Nb": {"Vzz_1e21_V_per_m2": 7.27, "asymmetry": 0.64, "Vzz_axis": "along b", "isotope": "93Nb", "quadrupole_coupling_size_MHz": 56.3, "highest_NQR_line_MHz": 9.06}, "C1": {"Vzz_1e21_V_per_m2": -2.45, "asymmetry": 0.77}, "C2": {"Vzz_1e21_V_per_m2": -1.08, "asymmetry": 0.9}}}, "structure": {"cell": {"a": 5.75, "b": 3.503, "c": 11.085}, "sites": [["Y", "4c", 0.086, 0.25, 0.14], ["Nb", "4c", 0.4037, 0.25, 0.893], ["C", "4c", 0.1479, 0.25, 0.7524], ["C", "4c", 0.2216, 0.25, 0.4823]], "relaxed_in": "r²SCAN", "starting_structure": "a calculated one from the Alexandria database"}, "ground_state": {"method": "r²SCAN", "program": "dft", "energy_above_hull_meV_per_atom": 46, "magnetic_order": "none"}, "notes_on_the_results": {"notes": ["By Löwdin's projections, Nb's d orbitals hold 3.86 electrons, and dxy + dx²−y² − (dxz + dyz)/2 − dz² is +0.02, with z along the axis of Vzz. These counts move charge from anions to cations, so they compare only between sites with like neighbours, and to about 0.03 electron. A positive imbalance makes Vzz more positive, but uneven p orbitals, which aren't counted, often outweigh it.", "At Y, C1 and C2, a coarser mesh of k-points may change the gradient by up to a quarter, or by 0.04 × 10²¹ V/m² where it is small.", "Where the asymmetry is near 1, Vzz's sign and axis say little."]}, "run_times": {"this_property": ["r²SCAN single point with electric field gradients, 2 runs (16 atoms): 11 s (420 k-points) and 17 s (832 k-points) on 16 vCPUs (Intel Xeon).", "r²SCAN single point (16 atoms, 420 k-points): 19 s on 16 vCPUs (Intel Xeon).", "Together these used 13 vCPU-minutes."]}}